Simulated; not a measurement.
{"formula": "K3YAs2O6", "space_group": "P-3m1", "property": "relaxed structure and formation energy", "method": {"name": "r²SCAN", "program": "dft", "known_error": "On oxides and halides in our tests, it missed measured formation enthalpies by 0.07 eV per atom and volumes by 1% on average. Its competing phases and elements may have used any of our builds. Put on one zero, their energies agreed within 0.13 meV per atom in nine of ten, but about one magnetic run in fifty ended in another state."}, "notes": ["A learned potential took the relaxation's first steps, and DFT finished it. No distortion of lower symmetry was looked for, except any that an order of spins or orbitals brings, so the crystal may be unstable against one.", "The hull is built from a list of measured and predicted phases of these elements, in the same method. Most of those were relaxed by a learned potential and then loosely by DFT, which in a few left the potential's cell as it was.", "In our tests the cohesive energies of 22 transition metals missed by 0.4 eV per atom on average, and a compound carries its elements' errors in proportion.", "A label such as K1 counts that element's sites, in the structure's order.", "The formation energy is relative to bcc K, hcp Y (ferromagnetic in r²SCAN, unlike the real metal; the moments lower that metal by about 40 meV per Y atom), black As (not its usual form) and O₂ molecules.", "Our list of phases has no other structure of this formula, so none was compared.", "The gap in r²SCAN is typically 20 to 30% too narrow, by our tests."], "values": {"formation_energy_eV_per_atom": -2.225, "energy_above_hull_meV_per_atom": 0, "cohesive_energy_eV_per_atom": 4.68, "band_gap_eV": 3.98, "gap_is_direct": false, "least_direct_gap_eV": 4.3, "density_g_per_cm3": 3.62, "volume_Å3_per_atom": 17.3, "magnetic_order": "none", "dimensions_of_bonding": 3, "is_polar": false, "nearest_neighbours_Å": {"As–O": 1.76, "Y–O": 2.25, "K–O": 2.83}, "neighbours": {"K1": "6 O at 2.83 Å", "K2": "9 O at 2.93 Å, 5 As (1 at 3.29, 3 at 3.52 and 1 at 3.72 Å) and 3 Y at 3.57 Å", "Y": "6 O at 2.25 Å [YO₆ octahedron]", "As": "3 O at 1.76 Å and 8 K at 3.29 to 3.72 Å", "O": "1 As at 1.76 Å, 1 Y at 2.25 Å and 4 K (1 at 2.83 and 3 at 2.93 Å)"}, "shortest_distances_of_other_pairs_Å": {"K–Y": 3.51}, "lowest_mixture_of_other_formulas": [{"formula": "K3AsO4", "space_group": "Pnma", "share_of_atoms": 0.414, "formation_energy_eV_per_atom": -1.88, "structure_is_by_analogy": true}, {"formula": "K3Y(AsO4)2", "space_group": "P2_1/m", "share_of_atoms": 0.362, "formation_energy_eV_per_atom": -2.231, "structure_is_by_analogy": true}, {"formula": "Y2O3", "space_group": "Ia-3", "share_of_atoms": 0.144, "formation_energy_eV_per_atom": -3.871, "structure_is_from": "the Materials Project"}, {"formula": "K3As11", "space_group": "Pbcn", "share_of_atoms": 0.081, "formation_energy_eV_per_atom": -0.348, "structure_is_from": "the Materials Project"}], "energy_above_that_mixture_meV_per_atom": -55}, "structure": {"cell": {"a": 5.848, "c": 7.011}, "sites": [["K", "1a", 0, 0, 0], ["K", "2d", "1/3", "2/3", 0.336], ["Y", "1b", 0, 0, 0.5], ["As", "2d", "1/3", "2/3", 0.8049], ["O", "6i", 0.1789, 0.8211, 0.69]], "relaxed_in": "r²SCAN", "before_relaxation": {"source": "a guess, made by putting other elements into another crystal's structure, and relaxing or resizing it with learned potentials", "space_group": "P-3m1", "cell": {"a": 5.841, "c": 7.065}, "sites": [["K", "1a", 0, 0, 0], ["K", "2d", "1/3", "2/3", 0.3323], ["Y", "1b", 0, 0, 0.5], ["As", "2d", "1/3", "2/3", 0.8034], ["O", "6i", 0.1789, 0.8211, 0.6881]]}}, "notes_on_the_results": {"notes": ["Through its 6 O, Y shares corners with 6 As. Through its 3 O, As shares corners with 3 Y. That count leaves out K.", "The relaxed crystal is itself among the listed phases, one built by analogy with a form of K₃YSb₂O₆.", "No moments survive from a start with parallel spins.", "The band gap is indirect, from Γ to K. The least direct gap lies at Γ."]}, "run_times": {"relaxation_and_ground_state": ["The learned potential PET-MAD, first guess at the structure, which DFT may not use (12 atoms): 12 s on 4 vCPUs (AMD EPYC).", "r²SCAN single point, 2 runs (12 atoms): 8 s (4×4×4 k-mesh, spin-polarised) and 19 s (243 k-points) on 4 vCPUs.", "r²SCAN relaxation (12 atoms, 4×4×4 k-mesh, 6 steps): 10 s on 4 vCPUs (AMD EPYC).", "r²SCAN single point with band energies, 2 runs (12 atoms, 4×4×4 k-mesh): 13 s (bands at 39 k-points) and 14 s (bands at 7 k-points) on 4 vCPUs (Intel Xeon).", "Together these used 5.1 vCPU-minutes."]}}